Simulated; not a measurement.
{"formula": "RbTlPuF6", "space_group": "P-31c", "property": "refractive index and optical absorption", "method": {"name": "r²SCAN by independent particles, moved to HSE06's gap, without excitons, local fields, phonons or spin–orbit coupling", "program": "dft", "known_error": "We have no test on magnets, and in our tests on 54 other crystals with direct gaps over 1.2 eV, it missed the refractive index measured below the gap by 3% on average."}, "notes": ["Spin–orbit coupling, which is left out, splits a partly filled f shell, and may change the gap and this spectrum markedly.", "The onsets share the error of HSE06's gap. We have no test on such magnets, and in our tests on four magnetic dioxides of actinides HSE06 missed the measured gap by 0.3 eV on average.", "The remaining notes are on the crystal's structure and ground state.", "A partly filled 5f shell has several states in r²SCAN, and a calculation can end in one that is up to 0.1 eV per atom above the lowest, with another gap and another ranking of the magnetic orders.", "r²SCAN puts the filled 5f levels of plutonium too high and the empty ones too low, so the real gap may be much wider than r²SCAN's, as it was by 1.5 to 2 eV in our tests of three dioxides.", "With spin–orbit coupling a gap in r²SCAN is usually too narrow, so it needn't be nearer the real one than the gap without.", "r²SCAN can choose the wrong magnetic order, or give one to a crystal that really has none."], "caution": "Some of these results are doubtful; see the notes after them.", "structure": {"cell": {"a": 6.941, "c": 8.96}, "sites": [["Rb", "2c", "1/3", "2/3", 0.25], ["Tl", "2b", 0, 0, 0], ["Pu", "2d", "2/3", "1/3", 0.25], ["F", "12i", 0.0718, 0.3995, 0.6226]], "relaxed_in": "r²SCAN", "starting_structure": "a calculated one from the Alexandria database"}, "values": {"refractive_index_at_long_wavelengths": 1.54, "electronic_permittivity": 2.37, "refractive_index_at_589_nm": 1.55, "refractive_index_at_589_nm_by_polarisation": {"across c": 1.56, "along c": 1.54}, "birefringence_at_long_wavelengths": 0.03, "birefringence_at_589_nm": 0.031, "abbe_number": 54, "onset_of_direct_absorption_at_1_per_μm_eV": 3.95, "onset_above_band_gap_eV": 0.08, "onset_of_direct_absorption_at_10_per_μm_eV": 6.14, "direct_absorption_at_589_nm_per_μm": 0, "efficiency_of_an_ideal_solar_cell_0.5_μm_thick_by_direct_absorption_percent": 0.0}, "ground_state": {"method": "r²SCAN", "program": "dft", "energy_above_hull_meV_per_atom": 73, "magnetic_order": "ferromagnetic", "kind_of_order_is_decided_in_this_method": false}, "notes_on_the_results": {"notes": ["Every transition is moved up by 2.45 eV, which makes the least direct gap 3.90 eV, as in HSE06. The band gap in HSE06 is 3.87 eV, and without phonons nothing is absorbed between the two.", "The transition across r²SCAN's least direct gap, at M, is forbidden or nearly so: its Kane energy 2|p|²/m is under 0.01 eV. No transition at that point up to 3.0 eV higher has a mean Kane energy of 1 eV.", "Some polarisation reaches 1 per μm at 3.93 eV, and each has done so by 5.42 eV. But they don't all reach it at once until 5.89 eV. By axis, it is first reached at 3.94 eV across c and 3.96 eV along c.", "Up to 11 eV, the mean ε₂, smoothed by 0.1 eV, has peaks of 0.37 at 6.2 eV, 1.3 at 7.7 eV, 2.9 at 9.3 eV and 4.2 at 10.0 eV.", "The shift exceeds the gap that it corrects, so the strength of the absorption near the edge is uncertain. Where that absorption is strong, the index is uncertain too, even at long wavelengths. In a magnet one shift for all transitions is crude, and those within an ion's own shell, which colour many such crystals, are missing. Its magnetic order, with its orbitals, has less symmetry than the given structure, and so adds to any difference between polarisations. Domains, or warmth, would average that part out. With Tl and Pu, spin–orbit coupling could lower the edge by anything from almost nothing to about 1.2 eV, and no value from this spectrum is corrected for that. If p, d or f levels of Tl and Pu form a band edge, spin–orbit coupling mixes them, which can brighten a weak or forbidden transition, though not one that parity forbids, and can shrink the spread between polarisations. r²SCAN misplaces the f levels of Pu, so the transitions from or to them are unreliable.", "The order of its spins splits polarisations that the given structure makes alike, so the spread of the onsets is unsure, and the birefringence may owe something to that order.", "The remaining notes are on the crystal's structure and ground state.", "The ground state's moments on plutonium are the spins alone, without the orbital moments that spin–orbit coupling brings. The real moments on plutonium, and their order, may be quite different, or they may vanish.", "The magnetic order is undecided, since the lowest states are too close to rank with confidence.", "A distortion to a lower symmetry strains the crystal by up to 1.5% and shifts atoms by up to 0.04 Å, which is averaged out in the structure that is given."]}, "run_times": {"this_property": ["HSE06 single point with band energies, 2 runs (18 atoms, 3×3×3 k-mesh, bands at 8 k-points, spin-polarised): 6.2 to 13 min each on 16 vCPUs.", "PBEsol+U single point, 2 runs (18 atoms, 8 k-points, spin-polarised): 15 to 25 s each on 4 vCPUs (Intel Xeon).", "PBEsol+U search for the lowest filling of the orbitals (18 atoms, 8 k-points, spin-polarised, light settings): 60 s on 4 vCPUs (Intel Xeon).", "r²SCAN single point with independent-particle optics, 2 runs (18 atoms, 120 k-points, spin-polarised): 2.3 min (1 k-point for the optics, 50 empty bands) and 23 min (96 empty bands, k·p interpolation between the k-points) on 16 vCPUs.", "Together these used 12 vCPU-hours."]}}